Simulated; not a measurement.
{"formula": "Zr5Ir2", "space_group": "C2/c", "property": "Mössbauer parameters", "of": {"nucleus": "193Ir"}, "method": {"name": "r²SCAN", "program": "dft", "known_error": "These runs use's own PAW data, which differ from the ground state's."}, "notes": ["Spin–orbit coupling is left out, which can move the gradients at and beside Ir. In our tests it moved some heavy elements' by next to nothing, and Bi's in Bi₂Se₃ by over half.", "Where the asymmetry is near 1, the signs and Vzz's axis say little."], "values": {"sites": {"Ir": {"isomer_shift_mm_per_s": 2.9, "quadrupole_splitting_mm_per_s": 4.11, "Vzz_1e21_V_per_m2": 24.1, "asymmetry": 0.82, "Vzz_axis": "at 52° to its shortest bond (to Zr)"}}}, "structure": {"cell": {"a": 15.271, "b": 6.158, "c": 6.467, "beta": 95.28}, "sites": [["Zr", "4e", 0, 0.0547, 0.25], ["Zr", "8f", 0.0919, 0.3794, 0.9402], ["Zr", "8f", 0.2234, 0.067, 0.2966], ["Ir", "8f", 0.1127, 0.2123, 0.5649]], "relaxed_in": "r²SCAN", "starting_structure": "a guess, made by putting other elements into a known structure and scaling its cell"}, "ground_state": {"method": "r²SCAN", "program": "dft", "energy_above_hull_meV_per_atom": 82, "magnetic_order": "none"}, "notes_on_the_results": {"notes": ["The parameters are for atoms at rest. Velocities are for the γ ray of 73 keV. The splitting has the sign of eQVzz, for the ground level's tabulated quadrupole moment Q of +751 mb (Stone, IAEA, INDC(NDS)-0833, 2021).", "By Löwdin's projections in the DFT code, Ir's d orbitals hold 7.94 electrons, and dxy + dx²−y² − (dxz + dyz)/2 − dz² is −0.01, with z along the axis of Vzz. These counts move charge from anions to cations, so they compare only between sites with like neighbours, and to about 0.03 electron. A positive imbalance makes Vzz more positive, but uneven p orbitals, which aren't counted, often outweigh it.", "The isomer shift is against Ir metal, from the density at the nucleus by a straight line that is fitted to the measured shifts of 7 sites. So few sites make the known error itself unsure, and five of them are complex ions, which we calculated in salts of our own choice."]}, "run_times": {"this_property": ["r²SCAN single point with electric field gradients (14 atoms, 720 k-points): 83 s on 16 vCPUs (Intel Xeon).", "r²SCAN single point with electric field gradients on a coarser k-mesh as a check (14 atoms, 288 k-points): 37 s on 4 vCPUs (Intel Xeon).", "r²SCAN single point (14 atoms, 288 k-points): 37 s on 16 vCPUs (Intel Xeon).", "Together these used 34 vCPU-minutes."]}}